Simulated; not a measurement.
{"formula": "LiCaPt2Si2", "space_group": "P-3m1", "property": "optical response and colour of a metal", "method": {"name": "r²SCAN", "program": "dft", "known_error": "In our tests on 21 metals, its reflectance near 633 nm missed the measured one by 4 percentage points in the median, but by 19 to 28 in copper, TiN and AuAl₂, and in an earlier test by 38 in VN."}, "notes": ["The spectrum is that of independent particles, without local fields or spin–orbit coupling. The free electrons' damping isn't calculated, but taken as 0.1 eV. The transitions between bands are smeared by 0.1 eV, and their lifetimes, which would smooth peaks and dips, are left out.", "The lowest plasmon is taken as the first energy at which ε₁ rises through zero with an ε₂ under 2, or under 5 if that zero is sharp. The strongest peak of energy loss can lie far higher. Over 8 eV ε₁ often grazes zero, so the plasmon can be many eV wide, and another zero could have counted. Its energy hasn't been tested against measurement."], "structure": {"cell": {"a": 4.167, "c": 6.883}, "sites": [["Li", "1a", 0, 0, 0], ["Ca", "1b", 0, 0, 0.5], ["Pt", "2d", "1/3", "2/3", 0.1856], ["Si", "2d", "1/3", "2/3", 0.8152]], "relaxed_in": "r²SCAN", "starting_structure": "a calculated one from the Alexandria database"}, "values": {"unscreened_plasma_energy_of_free_electrons_eV": 6.36, "least_unscreened_plasma_energy_over_polarisations_eV": 3.21, "polarisation_of_plasmon_and_onset": "across c", "lowest_plasmon_eV": 14.21, "interband_onset_eV": null, "reflectance_percent": {"450 nm": 59, "550 nm": 69, "633 nm": 67, "650 nm": 66}, "permittivity_at_633_nm": {"ε1": -9.7, "ε2": 11}, "dip_in_reflectance": {"wavelength_nm": 670, "reflectance_percent": 65}, "interband_ε2": {"0.5 eV": 17, "0.75 eV": 25, "1 eV": 16, "1.25 eV": 13, "1.5 eV": 11, "2 eV": 9.4, "3 eV": 7.1, "5 eV": 5.2}, "plasmonic_quality_−ε1/ε2_at_633_nm": 0.88, "colour_CIELAB": {"L*": 86, "a*": -5, "b*": 9, "C*": 11}, "sunlight_absorbed_by_an_opaque_piece_percent": 34, "daylight_through_a_10_nm_film_percent": 37, "width_of_hyperbolic_range_eV": 0.52, "absorption_of_a_small_sphere_in_water_um2_per_um3": {"400 to 700 nm": 32, "700 to 1350 nm": 3.5}, "mean_interband_ε2_from_800_to_2500_nm": 16}, "ground_state": {"method": "r²SCAN", "program": "dft", "energy_above_hull_meV_per_atom": 3, "magnetic_order": "none"}, "notes_on_the_results": {"notes": ["A reflectance is a flat surface's at normal incidence, and the colour is that of its mirror reflection in daylight. They and ε are means over polarisations. The film is free-standing, and the sunlight is AM1.5G. The sphere is far smaller than the wavelength, and a value for a range is a mean over photon energy. The dip is the lowest clear local minimum from 390 to 750 nm, and its place is only rough.", "The crystal is so anisotropic that the film is calculated from the whole tensor of ε, and not from its mean. The film's value is the daylight that passes through flat grains which are much wider than the wavelength, averaged over all their orientations, for unpolarised light that falls face on. A single crystal 10 nm thick would pass 33 to 46%, depending on its orientation. A film whose grains are far smaller than its thickness would pass 37%, by Bruggeman's effective medium. We haven't tested either model of the grains against a measured film, and grains of a size between them can give a value outside both.", "The free electrons' plasma energy is 6.36 eV (7.4 across c and 3.2 along c). The plasmon is given for light polarised across c, where the crystal conducts best. That polarisation's ε₁ first rises through zero at 3.11 eV, but with an ε₂ of 3.6 that is too damped to count as a plasmon. With such a loss a zero counts only if its width is under a fifth of its energy, and this one's width is 1.35 eV. The lowest zero that is sharp, or has little loss, is the plasmon at 14.21 eV.", "Up to 8 eV, the mean ε₂ of the transitions between bands has local peaks of 25 at 0.8 eV and 9.0 at 3.2 eV. For light polarised across c, the ε₂ of the transitions between bands is already over 1 at 0.3 eV, the lowest energy that is looked at, so no onset is given. A clear window, in which it stays under 1 just above the plasmon, is looked for only where the plasmon lies under 5 eV.", "At 633 nm, by axis, ε is −18 + 10i across c and 6.6 + 12i along c. Depending on the polarisation, it reflects 80% across c and 40% along c, a contrast of 40 points.", "Between 0.5 and 5 eV, a small sphere of it in water absorbs with its most prominent peak at 2.79 eV, where its cross-section for each volume is 92 μm² per μm³ and ε is −3.4 + 2.3i for the polarisation that absorbs most. The sphere's plasmon needs ε₁ near −3.5 and a small ε₂.", "From 1.06 eV to 1.58 eV the crystal is hyperbolic: ε₁ is negative for one polarisation and positive for another, and in both larger in size than ε₂. The loss matters least at 1.36 eV, where ε is −31 + 16i across c and 14 + 8.4i along c. Its lower end is set by the positive ε₁, and just beyond it ε is 7.2 + 7.3i along c. Its upper end is set by the positive ε₁, and just beyond it ε is 15 + 16i along c."]}, "run_times": {"this_property": ["r²SCAN single point with independent-particle optics (6 atoms, 756 k-points, 77 bands, k·p interpolation between the k-points): 25 s on 4 vCPUs (AMD EPYC)."]}}